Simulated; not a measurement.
{"formula": "WS2", "space_group": "P-6m2", "property": "point defect", "of": {"defect": "P on S's site", "site": ["S", "2h", "1/3", "2/3", 0.0809]}, "method": {"name": "HSE06 supercell at one k-point, with the atoms held where r²SCAN+rVV10 left them after a search in PBEsol, and corrected for its size", "program": "VASP 6.6.1, with our DFT code for the band gap and the permittivities, and pydefect 0.10.1 for the correction"}, "notes": ["Only the nearest neighbours are listed, so longer bonds may be left out.", "The remaining notes are on the crystal's structure and ground state.", "The gap in r²SCAN+rVV10 is typically 20 to 30% too narrow, by our tests."], "caution": "Some of these results are doubtful; see the notes after them.", "structure": {"cell": {"a": 3.169, "c": 19.319}, "sites": [["W", "1a", 0, 0, 0], ["W", "2h", "1/3", "2/3", 0.3233], ["S", "2g", 0, 0, 0.2424], ["S", "2g", 0, 0, 0.4042], ["S", "2h", "1/3", "2/3", 0.0809]], "relaxed_in": "r²SCAN+rVV10", "starting_structure": "a calculated one from the Alexandria database"}, "values": {"host_band_gap_eV": 1.68, "stable_charges": [0, -1], "further_charges_may_be_stable": true, "transition_levels": [{"charges": "0/-1", "above_valence_band_eV": null, "below_conduction_band_eV": null}]}, "ground_state": {"method": "r²SCAN+rVV10", "program": "our DFT code", "energy_above_hull_meV_per_atom": 8, "magnetic_order": "none"}, "notes_on_the_results": {"notes": ["Charges from +1 to −1 were calculated, in a supercell of 81 atoms whose images lie 9.5 Å apart. There, at one mean-value k-point, away from Γ, VASP relaxed ten defect structures with PBEsol, and then, with r²SCAN+rVV10, the best at each charge that the defect held. A relaxation stops, often at its first step in the second functional, once it is predicted to gain under 4 meV more in the first or 8 meV in the second, and that gain is counted. One that runs out of steps may have up to 50 meV left. The size correction (after Kumagai and Oba) uses a static permittivity of 4.8 to 12.9 by axis. Of three sites it is on the one that is lowest at a charge of −1, by 0.08 and 0.12 eV in PBEsol. Its other charges were started only there, and on another site its levels may differ.", "VASP then ran HSE06 on three of the defect's structures and on the perfect cell, with the atoms held. Those are the states that were stable in r²SCAN or might become so, and the hybrid hasn't tested any other charge. The valence-band top is the perfect cell's highest level, moved by r²SCAN's step from its k-point to the true top, and the gap of 1.7 eV is HSE06's by our DFT code. These values leave out spin–orbit coupling, which narrows the ground state's gap by 0.07 eV.", "A carrier is widely spread in the hybrid. In so small a cell its exchange with itself and the size correction then make its level too deep, so that isn't settled. In our tests such acceptors came out 0.15 to 0.35 eV deeper than measured.", "A charge of +1 isn't counted, since its last carriers are probably the band's own, which only so small a cell holds near the defect.", "As the Fermi level rises through the gap, the defect's charge seems to go from +1 to 0, then −1. (+1/0) isn't settled, and came out 0.05 eV above the valence-band top and 1.63 eV below the conduction-band bottom. (0/−1) isn't settled, and came out 0.29 eV above the valence-band top and 1.39 eV below the conduction-band bottom.", "Counting from the valence-band top, the study from r²SCAN+rVV10's energies, in the same gap, has (0/−1) shallow, about 0.12 eV from the valence-band top by a hydrogen-like model.", "At a charge of −1, it has 3 W at 2.44 Å, where S had 3 W at 2.41 Å. At a charge of 0, with one unpaired electron, it has 3 W at 2.42 Å, where S had 3 W at 2.41 Å. At a charge of +1, it has 3 W at 2.41 Å, where S had 3 W at 2.41 Å.", "At a charge of +1 and 0 a carrier has a wide orbital, which in so small a cell gains up to 0.09 eV too much by exchange with itself, so it may be bound that much less.", "The remaining notes are on the crystal's structure and ground state.", "The crystal lies 8 meV per atom above another structure of this formula, a measured one (COD 9012191) in space group P6_3/mmc."], "on_the_method": {"known_error": "Only two deep acceptors' levels were checked, which were 0.06 and 0.13 eV deeper than measured."}}, "run_times": {"this_property": ["Our DFT code, r²SCAN single point, 2 runs (9 atoms): 6 s (98 k-points) and 12 s (288 k-points) on 4 vCPUs (AMD EPYC).", "Our DFT code, r²SCAN single point with band energies, 3 runs (9 atoms, 98 k-points): from 6 s (bands at 8 k-points) to 14 s (bands at 67 k-points) on 4 vCPUs (AMD EPYC), summing to 29 s.", "Our DFT code, HSE06 single point with band energies (9 atoms, 162 k-points, bands at 2 k-points): 59 s on 16 vCPUs (Intel Xeon).", "Our DFT code, r²SCAN single point with band energies (9 atoms, 162 k-points, bands at 4 k-points): 9 s on 4 vCPUs (Intel Xeon).", "Our DFT code, r²SCAN DFPT Γ-point phonons, permittivity and Born charges with their ground state (9 atoms, 162 k-points, further k-points of its own for the field's response): 32 s on 16 vCPUs (Intel Xeon).", "pydefect, finite-size charge corrections, 12 runs: 2 to 3 s each on 4 vCPUs, summing to 30 s.", "Its runs, timed or not, include those on the perfect crystal, and the semilocal search for the defect's structures."]}}